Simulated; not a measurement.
{"material": "Zr on AlN(10-10)", "family": "contacts to nitride semiconductors", "design": {"semiconductor": "AlN", "face": "(10-10)", "contact": "Zr"}, "name": "Zr on AlN(10-10)", "semiconductor": "AlN", "semiconductor_face": "(10-10)", "contact": "Zr", "contact_structure": "hcp", "contact_space_group": "P6_3/mmc", "spin": "none, so any magnetic order is left out", "terminating_element": null, "segregated_element": null, "method": "Periodic cells of alternating semiconductor and contact, each with two interfaces and its own orientation of the contact, which takes the strain. The learned potential PET-MAD chose each cell's endings and arrangement. Our DFT code then relaxed all but the semiconductor's middle in r²SCAN (PAW, 480 eV). A barrier joins r²SCAN's Fermi level to the bulk's HSE06 band edges through the electrostatic potential in that middle, with spin–orbit coupling in the valence edge. It and the interface energy are means of the cell's two interfaces. The interface energy is against the bulk semiconductor and the strained contact, whose strain energy is the learned potential's, at the chemical potentials given, which are in the middle of any range that is left free, and against the pure element for any added atoms. That with no reservoir has each cell at the potentials that favour it least, of those that the two crystals allow. A relaxation has settled once its forces are under 0.12 eV/Å and the next step promises under 0.03 eV, or once they are under 0.35 eV/Å and two steps have gained under 0.03 eV.", "check_against_measurements": {"summary": "This method failed its comparison with measurements on such contacts. Against published electron barriers of 13 contacts on GaN and AlN, it was 1.16 eV off (root mean square), though studies of n-type and p-type layers differ by more than that among themselves. Within one study, the difference between two contacts was 1.00 eV off, which is worse than the 0.42 eV of predicting none. AlGaN₂, BN, most compounds and interface energies are unchecked. That comparison came before the search was made to favour stoichiometric faces, and a rerun of most of its cases was still worse than predicting none. The calculated gaps of GaN and AlN are 3.15 and 5.61 eV, against a measured 3.43 (Liu et al., MRS Proceedings) and 6.02 (Physical Review B 82, 075208, 2010). So these values are this method's, and aren't known to be a real contact's.", "properties": {}}, "notes": ["every interface is clean and at 0 K; the search lets the outer 3 to 4 Å of each crystal mix, which for a reactive metal can take up most or all of the contact, as that may be only 11 Å thick", "the search is short and can miss the lowest arrangement, and the barriers have no image lowering or band bending", "the k-mesh is shifted to leave out the zone's centre, so states at a band's very edge aren't sampled; a negative barrier means that the Fermi level lies in the band, and its size is rough", "VASP supplied the band edges' small steps from the k-mesh to the true extrema, and the spin–orbit shift", "in choosing the cells, any more or less N than a stoichiometric face has was priced at whichever end of the semiconductor's range of chemical potentials favours it least"], "caution": "Some of these results are doubtful; see the notes after them.", "electron_barrier_eV": 2.54, "hole_barrier_eV": 3.07, "hse06_band_gap_eV": 5.61, "interface_energy_J_per_m2": 0.66, "interface_energy_with_no_reservoir_J_per_m2": 0.98, "values_are": "means over the cells", "cells_without_a_result": 0, "barrier_standard_error_eV": 0.19, "barrier_standard_error_is": "from the 0.27 eV by which such a contact's cells usually scatter", "chemical_potentials_against_the_elements_eV": {"Al": -1.63, "N": -1.63, "Zr": 0.0}, "cells": [{"contact_face": "(10-10)", "contact_strains_percent": [-3.5, -4.3], "area_angstrom2": 30.9, "formula": "Al35N36Zr17", "electron_barrier_eV": 2.52, "hole_barrier_eV": 3.09, "interface_energy_J_per_m2": 0.4, "rough_electron_barriers_at_the_semiconductors_upper_and_lower_faces_from_the_field_in_its_middle_eV": [2.72, 2.31], "k_mesh": [6, 6, 1], "largest_force_eV_per_angstrom": 0.046, "relaxation_settled": true, "thickest_mixed_layer_angstrom": 0.0, "contact_atoms": 17, "contact_atoms_over_3.6_angstrom_from_the_semiconductors": 8, "structure_from_the_learned_potential": {"lattice_angstrom": [[3.106, 4.974, 0.0], [-3.106, 4.974, 0.0], [1.601, 0.067, 36.589]], "species": ["Zr", "Zr", "Zr", "Zr", "Zr", "Al", "N", "N", "N", "N", "Al", "Al", "N", "Al", "N", "Al", "N", "N", "Al", "Al", "Al", "N", "Al", "N", "Al", "N", "Al", "N", "Al", "N", "Al", "N", "Al", "N", "Al", "N", "Al", "N", "Al", "N", "Al", "N", "Al", "N", "Al", "N", "Al", "N", "Al", "N", "Al", "N", "Al", "N", "Al", "N", "Al", "N", "Al", "N", "Al", "Al", "N", "N", "N", "N", "Al", "Al", "Al", "Al", "N", "N", "N", "N", "Al", "Al", "Zr", "Zr", "Zr", "Zr", "Zr", "Zr", "Zr", "Zr", "Zr", "Zr", "Zr", "Zr"], "cartesian_positions_angstrom": [[1.44, 5.189, -14.544], [-1.507, 5.189, -14.532], [-0.031, 7.842, -13.404], [-0.029, 2.566, -13.379], [0.0, 5.174, -11.562], [0.001, 9.912, -11.31], [-0.001, 3.074, -11.264], [-0.002, 7.961, -11.226], [-1.628, 5.584, -10.322], [1.628, 5.584, -10.321], [-1.523, 2.518, -10.305], [1.52, 2.517, -10.305], [-1.551, 3.084, -8.532], [1.561, 4.98, -8.502], [1.548, 3.084, -8.532], [-1.562, 4.98, -8.502], [-0.001, 5.573, -7.642], [-0.001, 0.598, -7.619], [-0.001, 7.468, -7.617], [-0.001, 2.494, -7.608], [0.0, 4.989, -5.819], [-0.0, 3.092, -5.837], [0.0, 0.011, -5.812], [-0.0, 8.059, -5.841], [-1.553, 2.501, -4.931], [1.553, 5.576, -4.931], [1.553, 2.501, -4.931], [-1.553, 5.576, -4.931], [1.553, 4.988, -3.138], [1.553, 3.089, -3.138], [-1.553, 4.988, -3.138], [-1.553, 3.089, -3.138], [0.0, 2.501, -2.242], [0.0, 0.602, -2.242], [0.0, 7.475, -2.242], [0.0, 5.576, -2.242], [0.0, 0.014, -0.448], [0.0, 8.062, -0.448], [0.0, 4.988, -0.448], [0.0, 3.089, -0.448], [1.553, 2.501, 0.448], [-1.553, 5.576, 0.448], [-1.553, 2.501, 0.448], [1.553, 5.576, 0.448], [-1.553, 4.988, 2.242], [-1.553, 3.089, 2.242], [1.553, 4.988, 2.242], [1.553, 3.089, 2.242], [0.0, 7.475, 3.138], [0.0, 5.576, 3.138], [0.0, 2.501, 3.138], [0.0, 0.602, 3.138], [0.0, 4.988, 4.931], [0.0, 3.089, 4.931], [0.0, 0.014, 4.931], [0.0, 8.062, 4.931], [-1.553, 2.501, 5.822], [1.553, 5.576, 5.832], [1.553, 2.501, 5.822], [-1.553, 5.576, 5.832], [-1.552, 4.984, 7.61], [1.554, 4.984, 7.61], [-1.552, 3.088, 7.634], [1.554, 3.088, 7.634], [0.0, 5.573, 8.515], [0.0, 0.6, 8.515], [0.002, 2.495, 8.512], [0.002, 7.468, 8.512], [0.002, 4.991, 10.286], [0.002, 9.964, 10.286], [0.002, 3.098, 10.344], [0.002, 8.071, 10.344], [1.554, 5.594, 11.174], [-1.552, 5.594, 11.174], [1.555, 7.504, 11.259], [-1.551, 7.504, 11.259], [1.553, 5.288, 13.251], [-1.552, 5.288, 13.251], [-0.008, 2.774, 14.396], [-0.009, 7.749, 14.396], [0.052, 5.257, 16.176], [-3.057, 5.257, 16.179], [-1.502, 2.788, 17.31], [1.604, 2.758, 17.318], [1.57, 5.264, 19.078], [-1.536, 5.253, 19.154], [0.015, 7.74, 20.244], [0.027, 2.769, 20.244]]}, "structure_relaxed_in_r2scan": {"lattice_angstrom": [[3.106, 4.974, 0.0], [-3.106, 4.974, 0.0], [1.581, 0.032, 36.495]], "species": ["Zr", "Zr", "Zr", "Zr", "Zr", "Al", "N", "N", "N", "N", "Al", "Al", "N", "Al", "N", "Al", "N", "N", "Al", "Al", "Al", "N", "Al", "N", "Al", "N", "Al", "N", "Al", "N", "Al", "N", "Al", "N", "Al", "N", "Al", "N", "Al", "N", "Al", "N", "Al", "N", "Al", "N", "Al", "N", "Al", "N", "Al", "N", "Al", "N", "Al", "N", "Al", "N", "Al", "N", "Al", "Al", "N", "N", "N", "N", "Al", "Al", "Al", "Al", "N", "N", "N", "N", "Al", "Al", "Zr", "Zr", "Zr", "Zr", "Zr", "Zr", "Zr", "Zr", "Zr", "Zr", "Zr", "Zr"], "cartesian_positions_angstrom": [[1.507, 5.263, -14.467], [-1.509, 5.262, -14.467], [-0.003, 7.847, -13.393], [-0.004, 2.686, -13.362], [0.001, 5.247, -11.562], [0.001, 9.934, -11.321], [0.001, 3.117, -11.243], [0.0, 7.965, -11.208], [-1.64, 5.596, -10.297], [1.642, 5.596, -10.297], [-1.507, 2.526, -10.318], [1.508, 2.526, -10.318], [-1.549, 3.093, -8.522], [1.563, 4.987, -8.518], [1.549, 3.093, -8.522], [-1.562, 4.987, -8.518], [0.0, 5.578, -7.636], [0.0, 0.602, -7.608], [0.0, 7.475, -7.631], [0.0, 2.5, -7.618], [-0.0, 4.992, -5.833], [-0.0, 3.094, -5.829], [-0.0, 0.012, -5.822], [-0.0, 8.06, -5.833], [-1.553, 2.501, -4.931], [1.553, 5.576, -4.931], [1.553, 2.501, -4.931], [-1.553, 5.576, -4.931], [1.553, 4.988, -3.138], [1.553, 3.089, -3.138], [-1.553, 4.988, -3.138], [-1.553, 3.089, -3.138], [0.0, 2.501, -2.242], [0.0, 0.602, -2.242], [0.0, 7.475, -2.242], [0.0, 5.576, -2.242], [0.0, 0.014, -0.448], [0.0, 8.062, -0.448], [0.0, 4.988, -0.448], [0.0, 3.089, -0.448], [1.553, 2.501, 0.448], [-1.553, 5.576, 0.448], [-1.553, 2.501, 0.448], [1.553, 5.576, 0.448], [-1.553, 4.988, 2.242], [-1.553, 3.089, 2.242], [1.553, 4.988, 2.242], [1.553, 3.089, 2.242], [0.0, 7.475, 3.138], [0.0, 5.576, 3.138], [0.0, 2.501, 3.138], [0.0, 0.602, 3.138], [0.0, 4.988, 4.931], [0.0, 3.089, 4.931], [0.0, 0.014, 4.931], [0.0, 8.062, 4.931], [-1.553, 2.501, 5.832], [1.553, 5.576, 5.825], [1.553, 2.501, 5.832], [-1.553, 5.576, 5.825], [-1.553, 4.987, 7.617], [1.553, 4.987, 7.617], [-1.553, 3.088, 7.627], [1.553, 3.088, 7.627], [0.0, 5.577, 8.505], [0.0, 0.604, 8.505], [0.0, 2.499, 8.529], [0.0, 7.473, 8.529], [-0.0, 4.994, 10.295], [0.0, 9.968, 10.296], [0.0, 3.108, 10.323], [0.0, 8.081, 10.323], [1.553, 5.609, 11.152], [-1.553, 5.609, 11.153], [1.553, 7.53, 11.278], [-1.553, 7.529, 11.278], [1.556, 5.326, 13.227], [-1.55, 5.327, 13.23], [-0.003, 2.818, 14.298], [-0.002, 7.791, 14.298], [0.032, 5.28, 16.141], [-3.086, 5.28, 16.141], [-1.528, 2.805, 17.248], [1.578, 2.779, 17.249], [1.562, 5.283, 19.032], [-1.544, 5.282, 19.104], [0.006, 7.768, 20.162], [0.013, 2.795, 20.161]]}}, {"contact_face": "(10-11)", "contact_strains_percent": [5.8, 2.2], "area_angstrom2": 61.8, "formula": "Al70N71Zr36", "electron_barrier_eV": 2.55, "hole_barrier_eV": 3.05, "interface_energy_J_per_m2": 0.93, "k_mesh": [4, 4, 1], "largest_force_eV_per_angstrom": 0.101, "relaxation_settled": true, "thickest_mixed_layer_angstrom": 0.0, "contact_atoms": 36, "contact_atoms_over_3.6_angstrom_from_the_semiconductors": 20, "structure_from_the_learned_potential": {"lattice_angstrom": [[6.212, 4.974, 0.0], [-6.212, 4.974, 0.0], [4.686, -2.491, 37.781]], "species": ["Zr", "Zr", "Zr", "Zr", "Zr", "Zr", "Zr", "Zr", "Zr", "Zr", "Zr", "Zr", "N", "Al", "N", "N", "Al", "N", "Al", "Al", "Al", "N", "N", "Al", "N", "Al", "N", "N", "N", "N", "N", "Al", "Al", "Al", "Al", "Al", "N", "Al", "N", "Al", "N", "Al", "N", "Al", "N", "Al", "N", "Al", "N", "Al", "N", "Al", "N", "Al", "N", "Al", "N", "Al", "N", "Al", "N", "Al", "N", "Al", "N", "Al", "N", "Al", "N", "Al", "N", "Al", "N", "Al", "N", "Al", "N", "Al", "N", "Al", "N", "Al", "N", "Al", "N", "Al", "N", "Al", "N", "Al", "N", "Al", "N", "Al", "N", "Al", "N", "Al", "N", "Al", "N", "Al", "N", "Al", "N", "Al", "N", "Al", "N", "Al", "N", "Al", "N", "Al", "N", "Al", "Al", "Al", "Al", "N", "N", "N", "N", "N", "N", "Al", "N", "Al", "Al", "N", "Al", "Al", "Al", "Al", "N", "Al", "N", "N", "N", "N", "Al", "N", "Al", "N", "Al", "N", "Al", "Al", "N", "Al", "N", "N", "Al", "Zr", "Zr", "Zr", "Zr", "Zr", "Zr", "Zr", "Zr", "Zr", "Zr", "Zr", "Zr", "Zr", "Zr", "Zr", "Zr", "Zr", "Zr", "Zr", "Zr", "Zr", "Zr", "Zr", "Zr"], "cartesian_positions_angstrom": [[1.603, 5.116, -14.633], [-4.753, 5.138, -14.434], [-1.517, 4.769, -14.304], [4.641, 5.736, -14.406], [0.65, 2.748, -13.138], [-1.65, 7.756, -13.43], [2.453, 7.723, -13.211], [-3.149, 5.469, -11.673], [0.04, 5.474, -11.674], [3.07, 4.818, -11.555], [0.015, 9.8, -11.546], [-1.558, 2.724, -10.655], [4.65, 5.59, -10.346], [1.426, 2.53, -10.314], [-4.712, 5.613, -10.275], [-1.554, 5.427, -10.289], [-1.554, 7.435, -10.352], [1.599, 5.621, -10.281], [1.675, 7.51, -10.33], [-4.655, 4.991, -8.504], [4.657, 4.996, -8.534], [-1.552, 8.052, -8.566], [-1.556, 3.092, -8.538], [1.548, 4.998, -8.508], [1.543, 3.102, -8.521], [-1.549, 4.985, -8.469], [1.567, 8.073, -8.524], [-0.009, 0.603, -7.632], [-3.107, 5.576, -7.613], [0.004, 5.581, -7.61], [3.113, 5.563, -7.628], [-3.107, 7.472, -7.628], [-0.007, 2.496, -7.615], [0.005, 7.473, -7.63], [3.112, 7.458, -7.614], [0.002, 4.986, -5.808], [0.001, 3.084, -5.839], [-3.107, 4.985, -5.808], [-3.108, 3.086, -5.842], [3.11, 4.988, -5.817], [3.107, 3.093, -5.848], [-0.004, 0.01, -5.82], [-0.001, 8.061, -5.851], [-1.553, 2.501, -4.931], [4.659, 5.576, -4.931], [1.553, 7.475, -4.931], [1.553, 5.576, -4.931], [1.553, 2.501, -4.931], [-4.659, 5.576, -4.931], [-1.553, 7.475, -4.931], [-1.553, 5.576, -4.931], [1.553, 4.988, -3.138], [1.553, 3.089, -3.138], [-1.553, 4.988, -3.138], [-1.553, 3.089, -3.138], [4.659, 4.988, -3.138], [-1.553, 8.062, -3.138], [-4.659, 4.988, -3.138], [1.553, 8.062, -3.138], [0.0, 2.501, -2.242], [0.0, 0.602, -2.242], [-3.106, 2.501, -2.242], [3.106, 5.576, -2.242], [3.106, 2.501, -2.242], [-3.106, 5.576, -2.242], [0.0, 7.475, -2.242], [0.0, 5.576, -2.242], [3.106, 4.988, -0.448], [3.106, 3.089, -0.448], [0.0, 4.988, -0.448], [0.0, 3.089, -0.448], [0.0, 0.014, -0.448], [0.0, 8.062, -0.448], [-3.106, 4.988, -0.448], [-3.106, 3.089, -0.448], [1.553, 2.501, 0.448], [-4.659, 5.576, 0.448], [-1.553, 2.501, 0.448], [4.659, 5.576, 0.448], [-1.553, 7.475, 0.448], [-1.553, 5.576, 0.448], [1.553, 7.475, 0.448], [1.553, 5.576, 0.448], [4.659, 4.988, 2.242], [-1.553, 8.062, 2.242], [1.553, 4.988, 2.242], [1.553, 3.089, 2.242], [-4.659, 4.988, 2.242], [1.553, 8.062, 2.242], [-1.553, 4.988, 2.242], [-1.553, 3.089, 2.242], [3.106, 2.501, 3.138], [-3.106, 5.576, 3.138], [0.0, 2.501, 3.138], [0.0, 0.602, 3.138], [0.0, 7.475, 3.138], [0.0, 5.576, 3.138], [-3.106, 2.501, 3.138], [3.106, 5.576, 3.138], [0.0, 0.014, 4.931], [0.0, 8.062, 4.931], [3.106, 4.988, 4.931], [3.106, 3.089, 4.931], [-3.106, 4.988, 4.931], [-3.106, 3.089, 4.931], [0.0, 4.988, 4.931], [0.0, 3.089, 4.931], [-1.555, 7.48, 5.828], [-1.553, 5.582, 5.836], [1.553, 2.499, 5.824], [-4.659, 5.572, 5.84], [1.554, 7.475, 5.822], [1.553, 5.576, 5.839], [-1.55, 2.503, 5.819], [4.658, 5.58, 5.836], [1.55, 4.991, 7.616], [-4.66, 4.983, 7.619], [4.67, 4.993, 7.615], [-1.564, 4.989, 7.615], [1.551, 3.094, 7.633], [1.556, 8.059, 7.629], [-1.559, 8.07, 7.638], [-1.553, 3.09, 7.626], [0.008, 0.606, 8.536], [-3.114, 5.58, 8.535], [-0.003, 7.475, 8.506], [3.111, 5.567, 8.522], [-3.114, 7.472, 8.513], [3.111, 7.468, 8.501], [-0.009, 5.576, 8.52], [0.002, 2.5, 8.511], [-0.004, 9.96, 10.308], [-3.097, 4.986, 10.308], [3.093, 4.974, 10.296], [-0.013, 8.07, 10.314], [0.009, 4.98, 10.293], [3.082, 3.078, 10.331], [-3.092, 3.092, 10.31], [0.019, 3.082, 10.333], [-4.656, 5.544, 11.229], [-1.56, 7.489, 11.205], [4.642, 5.589, 11.205], [1.551, 7.512, 11.167], [-1.538, 5.594, 11.209], [-1.546, 2.512, 11.202], [1.552, 5.601, 11.201], [1.552, 2.491, 11.286], [4.586, 5.069, 13.006], [-1.614, 8.145, 12.967], [-4.662, 5.125, 13.078], [1.544, 7.875, 13.006], [-1.492, 3.172, 12.957], [-1.47, 5.069, 13.011], [1.551, 5.349, 13.299], [-0.012, 2.5, 14.294], [-0.054, 7.864, 14.378], [-3.118, 7.528, 14.304], [-3.058, 2.896, 14.362], [4.384, 5.346, 15.91], [-4.693, 5.404, 16.15], [-1.396, 5.357, 15.909], [1.494, 4.634, 16.202], [1.592, 7.569, 17.159], [-1.282, 2.787, 17.234], [-1.773, 7.757, 17.259], [-4.622, 7.566, 18.383], [-3.04, 4.915, 18.825], [3.177, 5.485, 18.889], [-0.014, 5.536, 18.861], [-0.873, 2.712, 20.308], [-0.039, -0.101, 18.84], [-1.482, 5.252, 21.661], [-1.552, 0.322, 21.876], [4.054, 2.737, 20.4], [1.583, 4.638, 21.578], [1.518, 0.734, 21.427], [1.706, 7.661, 20.525]]}, "structure_relaxed_in_r2scan": {"lattice_angstrom": [[6.212, 4.974, 0.0], [-6.212, 4.974, 0.0], [4.592, -2.506, 37.661]], "species": ["Zr", "Zr", "Zr", "Zr", "Zr", "Zr", "Zr", "Zr", "Zr", "Zr", "Zr", "Zr", "N", "Al", "N", "N", "Al", "N", "Al", "Al", "Al", "N", "N", "Al", "N", "Al", "N", "N", "N", "N", "N", "Al", "Al", "Al", "Al", "Al", "N", "Al", "N", "Al", "N", "Al", "N", "Al", "N", "Al", "N", "Al", "N", "Al", "N", "Al", "N", "Al", "N", "Al", "N", "Al", "N", "Al", "N", "Al", "N", "Al", "N", "Al", "N", "Al", "N", "Al", "N", "Al", "N", "Al", "N", "Al", "N", "Al", "N", "Al", "N", "Al", "N", "Al", "N", "Al", "N", "Al", "N", "Al", "N", "Al", "N", "Al", "N", "Al", "N", "Al", "N", "Al", "N", "Al", "N", "Al", "N", "Al", "N", "Al", "N", "Al", "N", "Al", "N", "Al", "N", "Al", "Al", "Al", "Al", "N", "N", "N", "N", "N", "N", "Al", "N", "Al", "Al", "N", "Al", "Al", "Al", "Al", "N", "Al", "N", "N", "N", "N", "Al", "N", "Al", "N", "Al", "N", "Al", "Al", "N", "Al", "N", "N", "Al", "Zr", "Zr", "Zr", "Zr", "Zr", "Zr", "Zr", "Zr", "Zr", "Zr", "Zr", "Zr", "Zr", "Zr", "Zr", "Zr", "Zr", "Zr", "Zr", "Zr", "Zr", "Zr", "Zr", "Zr"], "cartesian_positions_angstrom": [[1.672, 5.209, -14.576], [-4.68, 5.149, -14.451], [-1.494, 4.979, -14.53], [4.715, 5.622, -14.504], [0.344, 2.777, -13.096], [-2.674, 7.792, -13.282], [2.913, 7.745, -13.154], [-3.144, 5.293, -11.574], [0.037, 5.614, -11.795], [3.08, 5.236, -11.526], [-0.021, 9.888, -11.61], [-1.442, 2.797, -10.567], [4.716, 5.624, -10.278], [1.528, 2.505, -10.453], [-4.71, 5.544, -10.25], [-1.497, 5.44, -10.281], [-1.563, 7.476, -10.378], [1.503, 5.669, -10.263], [1.611, 7.588, -10.374], [-4.66, 4.983, -8.488], [4.666, 4.992, -8.522], [-1.558, 8.055, -8.558], [-1.551, 3.114, -8.463], [1.532, 4.993, -8.532], [1.54, 3.09, -8.592], [-1.55, 5.003, -8.468], [1.568, 8.072, -8.52], [-0.004, 0.598, -7.602], [-3.111, 5.593, -7.608], [0.005, 5.585, -7.602], [3.101, 5.562, -7.627], [-3.118, 7.483, -7.654], [0.012, 2.49, -7.626], [0.005, 7.474, -7.644], [3.104, 7.458, -7.62], [0.003, 4.988, -5.821], [0.007, 3.088, -5.832], [-3.107, 4.988, -5.823], [-3.108, 3.087, -5.826], [3.105, 4.985, -5.831], [3.103, 3.088, -5.845], [-0.002, 0.01, -5.82], [-0.002, 8.06, -5.838], [-1.553, 2.501, -4.931], [4.659, 5.576, -4.931], [1.553, 7.475, -4.931], [1.553, 5.576, -4.931], [1.553, 2.501, -4.931], [-4.659, 5.576, -4.931], [-1.553, 7.475, -4.931], [-1.553, 5.576, -4.931], [1.553, 4.988, -3.138], [1.553, 3.089, -3.138], [-1.553, 4.988, -3.138], [-1.553, 3.089, -3.138], [4.659, 4.988, -3.138], [-1.553, 8.062, -3.138], [-4.659, 4.988, -3.138], [1.553, 8.062, -3.138], [0.0, 2.501, -2.242], [0.0, 0.602, -2.242], [-3.106, 2.501, -2.242], [3.106, 5.576, -2.242], [3.106, 2.501, -2.242], [-3.106, 5.576, -2.242], [0.0, 7.475, -2.242], [0.0, 5.576, -2.242], [3.106, 4.988, -0.448], [3.106, 3.089, -0.448], [0.0, 4.988, -0.448], [0.0, 3.089, -0.448], [0.0, 0.014, -0.448], [0.0, 8.062, -0.448], [-3.106, 4.988, -0.448], [-3.106, 3.089, -0.448], [1.553, 2.501, 0.448], [-4.659, 5.576, 0.448], [-1.553, 2.501, 0.448], [4.659, 5.576, 0.448], [-1.553, 7.475, 0.448], [-1.553, 5.576, 0.448], [1.553, 7.475, 0.448], [1.553, 5.576, 0.448], [4.659, 4.988, 2.242], [-1.553, 8.062, 2.242], [1.553, 4.988, 2.242], [1.553, 3.089, 2.242], [-4.659, 4.988, 2.242], [1.553, 8.062, 2.242], [-1.553, 4.988, 2.242], [-1.553, 3.089, 2.242], [3.106, 2.501, 3.138], [-3.106, 5.576, 3.138], [0.0, 2.501, 3.138], [0.0, 0.602, 3.138], [0.0, 7.475, 3.138], [0.0, 5.576, 3.138], [-3.106, 2.501, 3.138], [3.106, 5.576, 3.138], [0.0, 0.014, 4.931], [0.0, 8.062, 4.931], [3.106, 4.988, 4.931], [3.106, 3.089, 4.931], [-3.106, 4.988, 4.931], [-3.106, 3.089, 4.931], [0.0, 4.988, 4.931], [0.0, 3.089, 4.931], [-1.554, 7.476, 5.83], [-1.553, 5.577, 5.83], [1.553, 2.502, 5.827], [-4.659, 5.577, 5.829], [1.553, 7.476, 5.827], [1.553, 5.578, 5.828], [-1.552, 2.503, 5.83], [4.66, 5.577, 5.83], [1.554, 4.993, 7.622], [-4.658, 4.991, 7.624], [4.661, 4.993, 7.627], [-1.553, 4.992, 7.627], [1.555, 3.095, 7.615], [1.554, 8.066, 7.619], [-1.555, 8.066, 7.624], [-1.548, 3.093, 7.624], [0.005, 0.61, 8.524], [-3.108, 5.584, 8.524], [0.001, 7.481, 8.516], [3.107, 5.582, 8.521], [-3.114, 7.481, 8.522], [3.108, 7.481, 8.516], [0.002, 5.582, 8.521], [0.011, 2.508, 8.521], [0.006, 9.975, 10.322], [-3.106, 5.002, 10.322], [3.1, 4.992, 10.318], [0.002, 8.084, 10.304], [0.011, 4.992, 10.317], [3.091, 3.099, 10.312], [-3.103, 3.11, 10.303], [0.02, 3.099, 10.312], [-4.656, 5.574, 11.242], [-1.555, 7.502, 11.188], [4.66, 5.612, 11.194], [1.555, 7.502, 11.197], [-1.548, 5.612, 11.194], [-1.545, 2.528, 11.186], [1.556, 5.602, 11.206], [1.556, 2.53, 11.298], [4.583, 5.086, 13.009], [-1.63, 8.156, 12.934], [-4.653, 5.072, 13.093], [1.556, 8.033, 13.002], [-1.467, 3.181, 12.933], [-1.461, 5.088, 13.008], [1.557, 5.274, 13.339], [0.023, 2.522, 14.245], [-0.072, 7.747, 14.35], [-3.12, 7.5, 14.254], [-3.029, 2.782, 14.341], [4.51, 5.241, 15.888], [-4.669, 5.429, 16.164], [-1.443, 5.223, 15.884], [1.543, 4.561, 16.238], [1.567, 7.532, 17.127], [-1.276, 2.66, 17.208], [-1.809, 7.649, 17.201], [-4.638, 7.52, 18.555], [-3.067, 4.876, 18.839], [3.191, 5.287, 18.85], [-0.03, 5.275, 18.802], [-1.236, 2.598, 20.333], [-0.046, -0.103, 18.793], [-1.488, 5.236, 21.608], [-1.773, 0.265, 22.231], [4.476, 2.763, 20.296], [1.54, 4.592, 21.387], [1.348, 0.511, 21.393], [1.617, 7.528, 20.371]]}}], "notes_on_the_results": {"notes": ["the search could add or remove atoms at the chemical potentials given, as if from a reservoir, and the interface energy includes what that gained; had the two crystals been their only source, with pure elements left over, the same cells would give 0.98 J/m², or less if those elements reacted in turn", "in cell 2 the thin contact has sheared, changed its structure or lost its order, as most atoms in its middle have left its crystal's sites, and the interface energy includes what that gained"]}, "run_times": ["structure search with the learned potential PET-MAD, 2 runs (88 to 177 atoms): 301 to 538 s each on 16 vCPUs (Intel Xeon).", "r²SCAN relaxation in our DFT code, 2 runs (88 to 177 atoms): 112 to 284 s each on 16 vCPUs (AMD EPYC).", "r²SCAN single point in our DFT code (88 atoms): 282 s on 16 vCPUs (AMD EPYC).", "r²SCAN single point in our DFT code (177 atoms): 159 s on 16 vCPUs (AMD EPYC)."]}